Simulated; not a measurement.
{"formula": "YIr2B2", "space_group": "Fddd", "property": "Bader charges", "method": {"name": "r²SCAN, with Bader's analysis of the density", "program": "our DFT code", "known_error": "In our tests on over 100 crystals, our DFT code's and VASP's mean charges of an element differed by 0.01 e in the median, and by about 0.3 e at most, in perchlorates, where our DFT code's match a calculation with all the electrons."}, "notes": ["A Bader charge is not an oxidation state: in a salt it's usually smaller, and in an alloy it also counts how the atoms share the space.", "Our own script averages the atoms' charges, and gives any maximum of the density on a bond between two like atoms of a non-metal or metalloid to those atoms.", "Electrons between the atoms, as in an electride, count as an atom's unless the density has a maximum there.", "The values leave out spin–orbit coupling."], "values": {"mean_charges_e": {"Y": 1.87, "Ir": -1.01, "B": 0.08}, "mean_basin_volumes_Å3": {"Y": 14.9, "Ir": 20.3, "B": 8.7}}, "structure": {"origin_choice": 2, "cell": {"a": 5.776, "b": 9.294, "c": 10.849}, "sites": [["Y", "8a", 0.125, 0.125, 0.125], ["Ir", "16g", 0.125, 0.125, 0.4977], ["B", "16f", 0.125, 0.4447, 0.125]], "relaxed_in": "r²SCAN", "starting_structure": "a measured one from the Crystallography Open Database"}, "ground_state": {"method": "r²SCAN", "program": "our DFT code", "energy_above_hull_meV_per_atom": 0, "magnetic_order": "none"}, "run_times": {"this_property": ["Our DFT code, r²SCAN single point with Bader charges (10 atoms, 9×9×9 k-mesh): 30 s on 4 vCPUs (AMD EPYC)."]}}